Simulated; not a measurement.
{"formula": "NiCO4", "space_group": "P2_1", "property": "a calculation that gave no result", "of": {"calculation": "magnetocrystalline anisotropy", "settings": {"functional": "r2SCAN", "self-consistent": false}}, "method": {"name": "magnetocrystalline anisotropy, for the crystal as relaxed in r²SCAN+U (U = 2.4 eV on Ni)", "program": "dft"}, "notes": ["The remaining notes are on the crystal's structure and ground state.", "In our tests on oxides, the gap in r²SCAN with a U missed measured ones by 0.5 eV on average, and was about as often too wide as too narrow.", "r²SCAN+U can choose the wrong magnetic order, or give one to a crystal that really has none."], "caution": "The crystal's structure or ground state is in some doubt; see the notes after the results.", "structure": {"cell": {"a": 3.093, "b": 8.851, "c": 9.189, "beta": 90.71}, "sites": [["Ni", "2a", 0.109, 0, 0.3778], ["Ni", "2a", 0.1116, 0.8595, 0.8722], ["C", "2a", 0.3029, 0.3209, 0.4055], ["C", "2a", 0.3064, 0.5303, 0.9024], ["O", "2a", 0.0515, 0.7164, 0.2334], ["O", "2a", 0.1187, 0.2068, 0.4572], ["O", "2a", 0.1302, 0.6488, 0.946], ["O", "2a", 0.1356, 0.0982, 0.7537], ["O", "2a", 0.3783, 0.4195, 0.9931], ["O", "2a", 0.3791, 0.4373, 0.4884], ["O", "2a", 0.3902, 0.3306, 0.268], ["O", "2a", 0.391, 0.5068, 0.7654]], "relaxed_in": "r²SCAN+U (U = 2.4 eV on Ni)", "starting_structure": "a calculated one from the Alexandria database"}, "ground_state": {"method": "r²SCAN+U", "program": "dft", "energy_above_hull_meV_per_atom": 106, "magnetic_order": "ferrimagnetic"}, "notes_on_the_results": {"notes": ["The anisotropy is not settled, since the spins' response to spin–orbit coupling comes out unstable. An unstable response may be the method's fault, or the calculated collinear order may be no minimum.", "The remaining notes are on the crystal's structure and ground state.", "The crystal's relaxation began in space group P2_1/c with 24 atoms in the primitive cell, and didn't keep that symmetry.", "The crystal holds O₂ or O₃ units that are hardly reduced. They gain from oxygen's fitted energy without having reacted, so it looks more stable than it is."]}, "run_times": {"this_calculation": ["r²SCAN single point with force-theorem magnetic anisotropy, stopped by an error, 3 runs (24 atoms, 48 k-points, spin-polarised): 80 s to 2.1 min each on 16 vCPUs (AMD EPYC), summing to 4.9 min."]}}